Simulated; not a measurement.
{"formula": "LaTaO3(TeO3)", "space_group": "P-1", "property": "refractive index and optical absorption", "method": {"name": "r²SCAN by independent particles, moved to HSE06's gap, without excitons, local fields, phonons or spin–orbit coupling", "program": "dft", "known_error": "In our tests on 54 crystals with direct gaps over 1.2 eV, it missed the refractive index measured below the gap by 3% on average, while Abbe numbers were about a quarter too high, and absorption near the edge was often only half the measured."}, "notes": ["If p, d or f levels of Te form a band edge, spin–orbit coupling mixes them, which can brighten a weak or forbidden transition, though not one that parity forbids, and can shrink the spread between polarisations. r²SCAN misplaces the f levels of La, so the transitions from or to them are unreliable.", "The onsets share the error of HSE06's gap. In our tests on 35 oxides of early transition metals to which it gave over 4 eV, HSE06's gap was always wider than the measured one, mostly an edge of absorption, by 1.0 eV on average.", "Coordinates of k are in the reciprocal axes of the conventional cell.", "The remaining notes are on the crystal's structure and ground state.", "In a wide-gap oxide of Ti, V, Nb, Ta, Mo or W, the gap in r²SCAN is typically 0 to 15% below the measured edge of absorption, by our tests."], "structure": {"cell": {"a": 6.791, "b": 7.431, "c": 10.785, "alpha": 79.68, "beta": 76.84, "gamma": 90.08}, "sites": [["La", "2i", 0.1778, 0.2156, 0.1523], ["La", "2i", 0.2607, 0.3609, 0.4933], ["Ta", "2i", 0.3135, 0.0466, 0.8015], ["Ta", "2i", 0.3212, 0.5417, 0.7991], ["Te", "2i", 0.1712, 0.7034, 0.1999], ["Te", "2i", 0.2368, 0.871, 0.498], ["O", "2i", 0.0036, 0.1024, 0.7861], ["O", "2i", 0.0094, 0.4821, 0.8147], ["O", "2i", 0.0328, 0.1774, 0.4044], ["O", "2i", 0.1094, 0.63, 0.3838], ["O", "2i", 0.2143, 0.7871, 0.8169], ["O", "2i", 0.248, 0.0644, 0.9703], ["O", "2i", 0.3126, 0.4492, 0.9654], ["O", "2i", 0.3205, 0.0431, 0.5907], ["O", "2i", 0.3464, 0.6509, 0.5751], ["O", "2i", 0.3576, 0.3157, 0.7193], ["O", "2i", 0.3971, 0.3888, 0.2589], ["O", "2i", 0.4128, 0.995, 0.2198]], "relaxed_in": "r²SCAN", "starting_structure": "a guess, made by putting other elements into another crystal's structure, and relaxing or resizing it with learned potentials"}, "values": {"refractive_index_at_long_wavelengths": 2.06, "electronic_permittivity": 4.24, "refractive_index_at_589_nm": 2.11, "refractive_index_at_589_nm_by_polarisation": {"at 33° from c": 2.08, "at 15° from a": 2.1, "at 7° from b": 2.14}, "birefringence_at_long_wavelengths": 0.059, "birefringence_at_589_nm": 0.066, "abbe_number": 33, "onset_of_direct_absorption_at_1_per_μm_eV": 4.97, "onset_above_band_gap_eV": 0.06, "onset_of_direct_absorption_at_10_per_μm_eV": 5.37, "direct_absorption_at_589_nm_per_μm": 0, "efficiency_of_an_ideal_solar_cell_0.5_μm_thick_by_direct_absorption_percent": 0.0}, "ground_state": {"method": "r²SCAN", "program": "dft", "energy_above_hull_meV_per_atom": 1, "magnetic_order": "none"}, "notes_on_the_results": {"notes": ["Every transition is moved up by 0.97 eV, which makes the least direct gap 4.92 eV, as in HSE06. That is also its band gap, to within 0.02 eV.", "The transition across r²SCAN's least direct gap, at the zone-boundary point k = (0.5, 0, 0), is weak: its Kane energy 2|p|²/m is 0.04 eV, as a mean over polarisations. The first transition at that point whose mean Kane energy is 1 eV or more lies 1.17 eV higher.", "Some polarisation reaches 1 per μm at 4.96 eV, and at 5.16 eV all of them do, a spread of 0.20 eV. The first polarisation lies at 26° from b and the last at 37° from c, 74° apart. In between, the strongest absorption falls back to 0.87 per μm, at 5.08 eV.", "Up to 12 eV, the mean ε₂, smoothed by 0.1 eV, has a peak of 7.1 at 7.3 eV.", "Spin–orbit coupling, which is left out, narrows the band gap by 0.06 eV, but hardly changes the least direct one."]}, "run_times": {"this_property": ["HSE06 single point with band energies (36 atoms, 12 k-points, bands at 10 k-points): 61 s on 16 vCPUs (AMD EPYC).", "r²SCAN single point with independent-particle optics (36 atoms, 36 k-points, 330 bands, k·p interpolation between the k-points): 94 s on 16 vCPUs (AMD EPYC).", "r²SCAN single point with independent-particle optics (36 atoms, 36 k-points, 1 k-point for the optics, 131 empty bands): 36 s on 16 vCPUs (AMD EPYC).", "Together these used 51 vCPU-minutes."]}}